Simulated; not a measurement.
{"formula": "GeOSe", "space_group": "C2", "property": "effective masses", "method": {"name": "r²SCAN+rVV10 without spin–orbit coupling or phonons, as the bare bands' conductivity masses, averaged over each edge's carriers at 300 K", "program": "The DFT code and BoltzTraP2 26.3.1", "known_error": "In our tests against HSE06 with spin–orbit coupling, r²SCAN's mean masses were 8% off for the electrons of 12 semiconductors and 13% off for the holes of nine, which were mostly too light."}, "notes": ["The layers lie in the ab plane.", "A carrier's mass is the harmonic mean over directions.", "The distance to the next band is the least at one k-point, among the states within 0.1 eV of the edge.", "Coordinates of k are in the reciprocal axes of the conventional cell.", "The remaining notes are on the crystal's structure and ground state.", "The gap in r²SCAN+rVV10 is typically 20 to 30% too narrow, by our tests."], "structure": {"cell": {"a": 10.067, "b": 4.913, "c": 6.09, "beta": 118.37}, "sites": [["Ge", "4c", 0.1476, 0, 0.499], ["O", "4c", 0.1943, 0.3475, 0.4983], ["Se", "4c", 0.0964, 0.9234, 0.8353]], "relaxed_in": "r²SCAN+rVV10", "starting_structure": "a calculated one from the Alexandria database"}, "values": {"electron_mass_mₑ": 0.54, "electron_masses_by_direction_mₑ": {"at 6° from c": 0.3, "at 6° from the normal to the bc plane": 0.74, "along b": 1.2}, "electron_mass_within_layers_mₑ": 0.7, "electron_density_of_states_mass_mₑ": 0.96, "effective_density_of_conduction_states_at_300_K_per_cm3": 2.4e+19, "conduction_bottom_at": "near k = (0.58, 0, −0.6)", "distance_to_the_next_conduction_band_eV": 2.1, "hole_mass_mₑ": 1.4, "hole_masses_by_direction_mₑ": {"at 7° from the normal to the ab plane": 0.94, "along b": 1.5, "at 7° from a": 2.5}, "hole_mass_within_layers_mₑ": 1.9, "hole_density_of_states_mass_mₑ": 1.4, "effective_density_of_valence_states_at_300_K_per_cm3": 4.4e+19, "valence_top_at": "zone-boundary point k = (1, 0, 0)", "distance_to_the_next_valence_band_eV": 1.31}, "ground_state": {"method": "r²SCAN+rVV10", "program": "dft", "energy_above_hull_meV_per_atom": 141, "magnetic_order": "none"}, "notes_on_the_results": {"notes": ["The remaining notes are on the crystal's structure and ground state.", "The crystal's relaxation began in space group P1 with 6 atoms in the primitive cell, and ended within 0.03 Å of the higher symmetry of space group C2.", "Another structure of this formula, one from Alexandria in space group P2_1/c, lies 37 meV per atom below the crystal."]}, "run_times": {"this_property": ["r²SCAN+rVV10 single point with band energies, 5 runs (6 atoms, 80 k-points): from 8 s (bands at 271 k-points) to 11 s (bands at 320 k-points) on 16 vCPUs (AMD EPYC), summing to 49 s.", "r²SCAN+rVV10 single point with band energies (6 atoms, 80 k-points, bands at 1 k-point): 12 s on 4 vCPUs (AMD EPYC).", "BoltzTraP2, band interpolation and Boltzmann transport (6 atoms, 2 bands, 770 irreducible k-points): 24 s on 4 vCPUs (AMD EPYC).", "Together these used 15 vCPU-minutes."]}}